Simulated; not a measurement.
{"formula": "Nb6PtC4", "space_group": "Cmcm", "property": "orbital make-up of the electronic states", "method": {"name": "r²SCAN, with Löwdin's projections of the states", "program": "our DFT code", "known_error": "In our tests on 61 crystals, our DFT code and VASP agreed within 0.05 eV on a centre and 1 point on a share nine times in ten, but another choice of orbitals often changes a share by 10 to 60% of itself, and typically moves a centre by 0.1 eV, or by 0.3 for an early metal's d and 0.7 for a metal's p."}, "notes": ["Our DFT code projects the states on free atoms' orbitals, made orthogonal by Löwdin's method, and our own script averages over energy, so counts and shares are approximate.", "A shell's centre is the mean energy of the middle 80% of its filled states, over all its element's atoms, and its marks are the means around their 10% and 90% points. Its count includes its share of the bonds, so a formally empty shell has one too.", "Energies are from the Fermi level, and states are counted down to −12 eV, or −17 for Nb 4d and C 2p. A shell may have gaps between its marks, so its centre is a mean and needn't be a level. Weight in a distant band can pull a mark far out, and the centre too.", "Densities of states are of both spins, and are converged to about 5%, except beside narrow peaks and in dips. Those at the Fermi level are averaged over about 0.1 eV, so beside a steep edge they take in its tail.", "The rest of the states lies in shells that aren't named, such as most elements' outer s, or in no orbital, as between the atoms. Most metals' empty p shells aren't projected on, so their neighbours' counts and shares take in part of that weight.", "These states are calculated without spin–orbit coupling, which would split Pt 5d."], "structure": {"cell": {"a": 3.205, "b": 10.78, "c": 16.77}, "sites": [["Nb", "4a", 0, 0, 0], ["Nb", "4c", 0, 0.1395, 0.25], ["Nb", "8f", 0, 0.2809, 0.5776], ["Nb", "8f", 0, 0.4615, 0.148], ["Pt", "4c", 0, 0.8347, 0.25], ["C", "8f", 0, 0.0907, 0.1227], ["C", "8f", 0, 0.3612, 0.0397]], "relaxed_in": "r²SCAN", "starting_structure": "a calculated one from the Alexandria database"}, "values": {"filled_shells": {"Nb 4d": {"electrons_per_atom": 4.0, "centre_eV": -3.68, "lower_mark_eV": null, "upper_mark_eV": -0.7}, "Pt 5d": {"electrons_per_atom": 8.8, "centre_eV": -4.29, "lower_mark_eV": -5.5, "upper_mark_eV": -2.1}, "C 2p": {"electrons_per_atom": 3.2, "centre_eV": -4.5, "lower_mark_eV": -6.2, "upper_mark_eV": -2.6}}, "states_at_the_fermi_level_per_eV_per_atom": 0.42, "mean_states_per_eV_per_atom_in_ranges_from_the_fermi_level": {"−1.5 to 0 eV": 0.4, "−0.3 to 0 eV": 0.41, "0 to 0.3 eV": 0.42, "0 to 1.5 eV": 0.55}, "shares_at_the_fermi_level_percent": {"Nb 4d": 75, "Pt 5d": 10, "C 2p": 8, "the rest": 8}, "states_at_the_fermi_level_per_eV_per_atom_of_its_element": {"Nb 4d": 0.58, "Pt 5d": 0.44, "C 2p": 0.096}}, "ground_state": {"method": "r²SCAN", "program": "our DFT code", "energy_above_hull_meV_per_atom": 30, "magnetic_order": "none"}, "notes_on_the_results": {"notes": ["Part of Nb 4d lies far down, among the s bands, which pull its lower mark down to −8.4 eV, so that isn't given as a value.", "Within 1.5 eV of the Fermi level the density of states, per eV and atom and averaged over about 0.1 eV, is highest (0.69) at +0.95 eV. Within 1.5 eV of the Fermi level it is lowest (0.33) at −0.40 eV."]}, "run_times": {"this_property": ["Our DFT code, r²SCAN single point with density of states (22 atoms, 432 k-points, 1,764-point k-mesh for the density of states): 2.4 min on 16 vCPUs (Intel Xeon)."]}}